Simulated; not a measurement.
{"formula": "Ca2HgPb", "space_group": "Fm-3m", "property": "band gap under pressure", "method": {"name": "r²SCAN, from cells of slightly less and more volume with the shape and atoms relaxed, at 0 K", "program": "dft", "known_error": "In our tests of r²SCAN on nine mostly stiff crystals without moments, the gap's dE/d ln V was on average 1.0 eV from the measured one and its dE/dP 7 meV per GPa, though a soft crystal's error per GPa can be many times that."}, "notes": ["The remaining notes are on the crystal's structure and ground state.", "Without spin–orbit coupling, the gap in r²SCAN of a compound of Pb, Bi or Po can be far wider than the real one, as it is in PbTe and Bi₂Te₃.", "With spin–orbit coupling a gap in r²SCAN is usually too narrow, so it needn't be nearer the real one than the gap without."], "caution": "Some of these results are doubtful; see the notes after them.", "structure": {"cell": {"a": 7.698}, "sites": [["Ca", "8c", 0.25, 0.25, 0.25], ["Hg", "4a", 0, 0, 0], ["Pb", "4b", 0.5, 0.5, 0.5]], "relaxed_in": "r²SCAN", "starting_structure": "a calculated one from the Materials Project"}, "values": {"gap_slope_with_pressure_meV_per_GPa": 1.5, "gap_slope_with_log_volume_eV": -0.06, "least_direct_gap_slope_with_log_volume_eV": -0.06, "hydrostatic_bulk_modulus_GPa": 38.7}, "ground_state": {"method": "r²SCAN", "program": "dft", "energy_above_hull_meV_per_atom": 0, "band_gap_eV": 0.13, "band_gap_with_spin_orbit_eV": 0.0, "magnetic_order": "none"}, "notes_on_the_results": {"notes": ["With 1% less and more volume (steps of 0.01 in ln V), and the shape and atoms relaxed, the pressure changes by +0.40 and −0.38 GPa, which is a bulk modulus of 38.7 GPa.", "The r²SCAN gap changes by +1 meV when squeezed and by −1 meV when stretched, so dE/d ln V is −0.06 eV and dE/dP is 1.5 meV per GPa.", "The gap stays direct, so the least direct gap has nearly the same slope.", "A slope of under 1 eV in the volume is within the method's error, so even its sign is unsure.", "Spin–orbit coupling closes the gap in r²SCAN, so these values, which leave it out, may be far off."]}, "run_times": {"this_property": ["r²SCAN relaxation in a fixed cell, 3 runs (4 atoms, 7×7×7 k-mesh, 1 step): 6 to 7 s each on 4 vCPUs (Intel Xeon), summing to 19 s.", "r²SCAN single point with band energies, 2 runs (4 atoms, 6×6×6 k-mesh, bands at 47 k-points): 9 s each on 4 vCPUs (Intel Xeon).", "Together these used 2.5 vCPU-minutes."]}}